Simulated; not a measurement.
{"formula": "Nb2CrMn", "space_group": "P4/mmm", "property": "Bader charges", "method": {"name": "r²SCAN, with Bader's analysis of the density", "program": "our DFT code", "known_error": "In our tests on over 100 crystals, our DFT code's and VASP's mean charges of an element differed by 0.01 e in the median, and by about 0.3 e at most, in perchlorates, where our DFT code's match a calculation with all the electrons."}, "notes": ["A Bader charge is not an oxidation state: in a salt it's usually smaller, and in an alloy it also counts how the atoms share the space.", "Our own script averages the atoms' charges, and gives any maximum of the density on a bond between two like atoms of a non-metal or metalloid to those atoms.", "Electrons between the atoms, as in an electride, count as an atom's unless the density has a maximum there.", "The remaining notes are on the crystal's structure and ground state.", "r²SCAN puts the magnetic metals Cr, Fe and Co too low in energy beside many of their compounds, so one that has been made can seem unstable, most of all where that element is among its competing phases.", "r²SCAN can give a metal moments that are too large, or that the real one lacks, and can choose the wrong order."], "values": {"mean_charges_e": {"Nb": 0.53, "Cr": -0.3, "Mn": -0.77}, "mean_basin_volumes_Å3": {"Nb": 15.0, "Cr": 13.5, "Mn": 14.6}}, "structure": {"cell": {"a": 4.346, "c": 3.074}, "sites": [["Nb", "2e", 0, 0.5, 0.5], ["Cr", "1a", 0, 0, 0], ["Mn", "1c", 0.5, 0.5, 0]], "relaxed_in": "r²SCAN", "starting_structure": "a calculated one from the Alexandria database"}, "ground_state": {"method": "r²SCAN", "program": "our DFT code", "energy_above_hull_meV_per_atom": 103, "magnetic_order": "ferromagnetic"}, "run_times": {"this_property": ["Our DFT code, r²SCAN single point with Bader charges (4 atoms, 3,584 k-points, spin-polarised): 1.8 min on 4 vCPUs (Intel Xeon)."]}}